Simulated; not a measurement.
{"formula": "PtRhSbO6", "space_group": "P-31c", "property": "Mössbauer parameters", "of": {"nucleus": "121Sb"}, "method": {"name": "r²SCAN", "program": "dft", "known_error": "In our tests its isomer shifts missed 16 measured ones by 0.5 mm/s on average, and its quadrupole couplings missed 83 measured ones of various elements, three of them Sb's, by 10% in the median."}, "notes": ["The parameters are for atoms at rest. Velocities are for the γ ray of 37.13 keV. The coupling is eQVzz, for the ground level's tabulated quadrupole moment Q of −543 mb (Stone, IAEA, INDC(NDS)-0833, 2021).", "The isomer shift is against InSb, from the density at the nucleus by a straight line that is fitted to the measured shifts of 16 sites. In our tests that line put InSb itself at +0.47 mm/s, and not at zero. How well it ranks similar crystals hasn't been tested.", "Spin–orbit coupling is left out, which can move the gradients at and beside Pt and Sb. In our tests it moved some heavy elements' by next to nothing, and Bi's in Bi₂Se₃ by over half."], "caution": "The crystal's structure or ground state is in some doubt; see the notes after the results.", "values": {"sites": {"Sb": {"isomer_shift_mm_per_s": 6.7, "quadrupole_coupling_mm_per_s": -2.54, "Vzz_1e21_V_per_m2": 5.79, "asymmetry": 0, "Vzz_axis": "along c"}}}, "structure": {"cell": {"a": 5.143, "c": 8.589}, "sites": [["Pt", "2c", "1/3", "2/3", 0.25], ["Rh", "2b", 0, 0, 0], ["Sb", "2d", "2/3", "1/3", 0.25], ["O", "12i", 0.0029, 0.3452, 0.6256]], "relaxed_in": "r²SCAN", "starting_structure": "a calculated one from the Alexandria database"}, "ground_state": {"method": "r²SCAN", "program": "dft", "energy_above_hull_meV_per_atom": 89, "magnetic_order": "none"}, "notes_on_the_results": {"notes": ["By Löwdin's projections, Sb's valence shell holds 1.04 s and 1.75 p electrons, of which the p orbital along the axis of Vzz holds 0.57 electrons, and the two across it 0.59 each on average. These counts move charge from anions to cations, so they compare only between sites with like neighbours, and to about 0.03 electron. In our tests an imbalance of under 0.2 electron followed the gradient poorly. In a few test crystals an s electron was worth about −19 mm/s of shift, and a p electron +1.", "The remaining notes are on the crystal's structure and ground state.", "In our tests on compounds of Rh, Ir, Pd, Pt or Au with oxygen or a halogen, so narrow a gap in r²SCAN was typically 45 to 65% narrower than HSE06's, which may itself be too wide."]}, "run_times": {"this_property": ["r²SCAN single point with electric field gradients (18 atoms, 245 k-points): 13 s on 4 vCPUs (AMD EPYC).", "r²SCAN single point (18 atoms, 245 k-points): 23 s on 4 vCPUs (AMD EPYC).", "Together these used 2.4 vCPU-minutes."]}}